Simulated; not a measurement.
{"property": "migration barrier of a dopant or an impurity", "host": "SnO2", "host_structure": "rutile", "guest": "Cl", "defect": "interstitial Cl", "charge": -1, "unpaired_electrons": 0, "choice_of_charge": "A rough first look in r²SCAN tried the charges +1 and −1. This one was taken as the usual ion. It needn't be the stable one at a given Fermi level.", "definition": "The highest point of the lowest path that was found on which the guest can travel without end in at least one direction, counted from the defect's lowest form (a form is a relaxed local minimum), at a fixed charge and spin. As for diffusion in equilibrium, the path needn't pass through that form, though a guest that starts there has to get out of it first. The guest may take a host atom's site while that atom stays beside it (within 3.3 Å for the lowest form, unless the path has a lower one, and about 4.7 Å on the way, or 0.3 Å more in the larger cell). It leaves out the energy to form the defect, and any trapping at others.", "method": "Plane-wave PAW DFT in our DFT code, on the host's r²SCAN lattice, with the supercell fixed and all atoms free. Forms were relaxed from many starts and joined by climbing-image elastic bands, in r²SCAN at 420 eV, in 72 sites with one mean-value k-point. The search then went on from its low forms and hops in 270 sites with one mean-value k-point. In all it took 57 relaxations and 29 bands in r²SCAN. r²SCAN's barrier is from single points on the deciding structures, at 520 eV with 2×2×2 k-points. HSE06's adds to each of those the change from r²SCAN to HSE06 in the 72-site cell, where both relaxed the forms and the bands. HSE06 had no search of its own. The barrier has no spin polarisation. Single points at 420 eV, with the searches' k-points, then tested the lowest form and the highest saddle against r²SCAN's triplet and, if that lay under 2.5 eV above, against a start with opposite spins. Warnings about magnetism can come from those. A charged cell has a uniform background, and no correction, which would nearly cancel in a barrier. There is no zero-point, thermal, spin–orbit or added dispersion term.", "known_errors": "Against measured barriers of interstitials, r²SCAN missed 13 in covalent semiconductors, mostly silicon, by 0.11 eV on average (at worst 0.75 too low); 5 of H, Li and He in TiO₂, SnO₂ and In₂O₃ by 0.42 eV on average (at worst 1.15 too low); and 10 loosely measured ones, most in nitrides, by 0.43 eV on average (at worst 1.15 too low). HSE06 did about as well. None was of a halogen or in HfO₂, ZrO₂ or Al₂O₃, and a measured barrier can include trapping or be along a harder direction. The search can miss a lower form or path. A second one, with other random starts and twice the effort, moved 3 of 97 barriers by over 0.1 eV. VASP, on the same structures, came within 0.02 eV of 18 r²SCAN barriers of closed-shell defects in hosts with a gap, on average, and 0.11 at worst.", "migration_barrier_eV": {"r2SCAN": 0.2, "HSE06": 0.16}, "r2SCAN_barrier_is_for_travel": "along [0 0 1]", "directions": {"about": "These are r²SCAN's as relaxed, and those by extent count from form A. Directions and planes are in the conventional cell, and stand for their equivalents, which together may span more dimensions than one path does. All but the lowest had a lighter search, and so are upper bounds.", "r2SCAN_barriers_by_extent_of_travel_eV": {"along [0 0 1]": 0.2, "in all three dimensions": 1.2}}, "path": {"about": "Structures and energies here are r²SCAN's as relaxed, before the final single points, and energies count from form A. A letter stands for all of a form's copies by symmetry, and a hop may be taken either way. Up to five of the lowest forms are listed, with those on the path. Other atoms than those named may lie well off their sites.", "forms": {"A": {"r2SCAN_energy_eV": 0.0, "is": "Cl between the sites. Nearest to the guest are 4 O at 2.47 Å, 4 Sn at 2.55 Å and at least 4 O at 2.94 Å."}, "B": {"r2SCAN_energy_eV": 0.16, "is": "Cl between the sites, with a displaced O atom 2.4 Å from it. Nearest to the guest are 1 Sn at 2.34 Å, 6 O at 2.43 to 2.67 Å and 3 Sn at 2.63 to 2.81 Å."}, "C": {"r2SCAN_energy_eV": 0.8, "is": "Cl 0.3 Å from a site of O, with a displaced O atom 3.0 Å from it. Nearest to the guest are 3 Sn at 2.40 to 2.43 Å and 5 O at 2.79 to 2.94 Å."}, "D": {"r2SCAN_energy_eV": 1.31, "is": "Cl between the sites. Nearest to the guest are 2 O at 1.88 to 1.91 Å."}, "E": {"r2SCAN_energy_eV": 1.48, "is": "Cl between the sites. Nearest to the guest are 1 O at 1.69 Å."}}, "hops": [{"hop": 1, "between": ["A", "B"], "largest_moves": "Cl by 1.0 Å", "r2SCAN_energies_along_it_eV": [0.0, 0.1, 0.2, 0.18, 0.16], "is_the_highest": true}], "a_sequence_of_hops_that_repeats": [1, 1], "at_the_highest_saddle": "Nearest to the guest are 2 Sn at 2.38 to 2.47 Å, 4 O at 2.47 to 2.54 Å, 2 Sn at 2.75 to 2.87 Å and 3 O at 2.82 to 2.95 Å."}, "r2SCAN_as_relaxed_by_sites_in_the_supercell_eV": {"72": 0.2, "270": 0.2, "72, for the larger cell's form and saddle": 0.2}, "structures": {"about": "The cells are the host's r²SCAN ones. The atoms are those within 4.5 Å of the guest, in Å from it, as r²SCAN relaxed them. The saddle needn't lie beside the lowest form.", "space_group": "P4_2/mnm (136)", "conventional_cell_ang": [[4.76, 0.0, 0.0], [0.0, 4.76, 0.0], [0.0, 0.0, 3.2]], "supercell_ang": [[14.28, 0.0, 0.0], [0.0, 14.28, 0.0], [0.0, 0.0, 16.002]], "lowest_form": ["Cl 0.00 0.00 0.00", "O 1.89 -1.30 -0.91", "O 1.30 1.89 0.91", "O -1.31 -1.88 0.91", "O -1.88 1.31 -0.91", "Sn 0.01 -2.42 -0.79", "Sn -2.42 -0.01 0.79", "Sn 2.42 0.01 0.79", "Sn -0.01 2.43 -0.79", "O -0.92 -1.44 -2.39", "O 1.44 -0.92 2.39", "O 0.92 1.44 -2.39", "O -1.44 0.92 2.39", "Sn -0.05 -2.41 2.41", "Sn -2.41 0.05 -2.41", "Sn 2.41 -0.04 -2.41", "Sn 0.05 2.41 2.41", "O 0.93 -3.31 0.82", "O -3.31 -0.93 -0.82", "O 3.31 0.93 -0.82", "O -0.93 3.31 0.82", "O -1.43 -3.90 -0.83", "O 3.91 -1.42 0.83", "O -3.90 1.43 0.83", "O 0.87 -3.37 -2.43", "O 1.43 3.91 -0.83", "O -3.37 -0.86 2.43", "O 3.37 0.87 2.43", "O -0.87 3.37 -2.43", "O 1.46 -0.94 -4.01", "O -0.94 -1.46 4.01", "O -1.46 0.95 -4.01", "O 0.94 1.47 4.01"], "highest_saddle": ["Cl 0.00 0.00 0.00", "Sn -0.34 -2.28 -0.56", "O 0.91 2.02 1.09", "Sn 2.24 0.24 1.02", "O 2.12 -1.12 -0.65", "O -1.59 -1.59 1.15", "O -2.00 1.44 -0.60", "Sn -0.25 2.68 -0.56", "O -1.25 -1.27 -2.18", "O 0.70 1.71 -2.16", "Sn -2.67 0.22 1.03", "O 1.20 -0.67 2.62", "Sn 2.23 0.22 -2.17", "O -1.66 1.13 2.59", "O 0.66 -3.06 1.03", "O 3.06 1.27 -0.57", "Sn -0.30 -2.14 2.64", "Sn -2.66 0.27 -2.17", "O -3.58 -0.68 -0.59", "Sn -0.22 2.66 2.64", "O 0.64 -3.09 -2.17", "O -1.19 3.58 1.05", "O 1.22 -0.69 -3.75", "O 3.78 -1.09 1.18", "O -1.74 -3.71 -0.59", "O 3.07 1.18 2.66", "O -1.70 1.17 -3.77", "Sn -0.27 -2.13 -3.77", "O -1.15 3.59 -2.19", "O 1.18 4.16 -0.59"]}, "warnings_in_any_run_including_those_set_aside": {"cutoff_below_recommended": "The cutoff of 420 eV is below the recommended 500 eV.", "neb_end_point": "The first end point is at least 0.120 eV higher than another geometry on the same side of the energy maximum, so the barrier from this end point is underestimated.", "lost_moment": "An atom or the cell lost its initial magnetic moment."}, "run_times": ["a first look at one charge, with several r²SCAN relaxations side by side, in our DFT code (73 atoms): 183 s on 16 vCPUs (AMD EPYC).", "a stretch of the search, which is many r²SCAN relaxations and elastic bands, in our DFT code, 2 runs (73 to 271 atoms): 2,248 to 5,040 s each on 16 vCPUs (AMD EPYC).", "r²SCAN single point, in our DFT code, 2 runs (73 atoms): 17 s each on 16 vCPUs (AMD EPYC).", "r²SCAN single point, at the higher cutoff and on the finer mesh, in our DFT code, 3 runs (271 atoms): 343 to 631 s each on 16 vCPUs (AMD EPYC, Intel Xeon).", "relaxations in r²SCAN and then in HSE06, in our DFT code, 2 runs (73 atoms): 64 to 70 s each on 16 vCPUs (AMD EPYC).", "elastic bands in r²SCAN and then in HSE06, with their ends' relaxations, in our DFT code (73 atoms): 249 s on 16 vCPUs (AMD EPYC).", "HSE06 single point, in our DFT code (73 atoms): 44 s on 16 vCPUs (AMD EPYC).", "r²SCAN single points that test a closed shell against spin-polarised states, in our DFT code (271 atoms): 752 s on 16 vCPUs (AMD EPYC).", "r²SCAN and HSE06 single points that test a closed shell against spin-polarised states, in our DFT code, 2 runs (73 atoms): 237 to 257 s each on 16 vCPUs (AMD EPYC)."]}